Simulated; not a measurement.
{"formula": "Ba2Pt6ZnSn", "space_group": "C2/m", "property": "plasma frequency and Fermi velocity", "method": {"name": "r²SCAN", "program": "The DFT code and BoltzTraP2 26.3.1", "known_error": "In our tests on 28 metals, its plasma frequencies missed the measured ones by 13% in the median and were mostly too high, most of all in the magnets Fe and FeSn, at 1.7 and 2.6 times the measured."}, "notes": ["BoltzTraP2 interpolated the bands from 694 irreducible k-points. The sums over the Fermi surface are at 300 K, without spin–orbit coupling. The plasma frequency is Drude's, unscreened. All electrons are taken to have one mean free path λ, which isn't calculated. Correlations that make electrons heavier are left out."], "values": {"plasma_frequency_eV": 2.63, "rms_fermi_velocity_1e5_m_per_s": 4.63, "resistivity_times_mean_free_path_1e-16_ohm_m2": 35.8, "lowest_plasma_frequency_eV": 1.91, "highest_plasma_frequency_eV": 3.27, "resistivity_times_mean_free_path_along_best_axis_1e-16_ohm_m2": 25.3, "resistivity_times_mean_free_path_along_worst_axis_1e-16_ohm_m2": 61.5}, "structure": {"cell": {"a": 12.706, "b": 5.596, "c": 8.709, "beta": 132.21}, "sites": [["Ba", "4i", 0.2594, 0, 0.7075], ["Pt", "4i", 0.2469, 0, 0.1012], ["Pt", "8j", 0.0257, 0.2414, 0.7753], ["Zn", "2a", 0, 0, 0], ["Sn", "2d", 0, 0.5, 0.5]], "relaxed_in": "r²SCAN", "starting_structure": "a calculated one from the Alexandria database"}, "ground_state": {"method": "r²SCAN", "program": "dft", "energy_above_hull_meV_per_atom": 80, "magnetic_order": "none"}, "notes_on_the_results": {"notes": ["The plasma frequency is 3.27 eV along b, 2.54 at 6° from the normal to the ab plane and 1.91 at 6° from a, with a root mean square of 2.63. On their own k-mesh, these sums have 0.28 states per eV and atom at the Fermi level.", "The resistivity times λ is 25.3 × 10⁻¹⁶ Ω m² along b, 35.9 at 2° from the normal to the ab plane and 61.5 at 2° from a, with a harmonic mean of 35.8."]}, "run_times": {"this_property": ["r²SCAN single point with band energies, 5 runs (10 atoms, 180 k-points): from 26 s (bands at 280 k-points) to 42 s (bands at 320 k-points) on 16 vCPUs (Intel Xeon), summing to 2.8 min.", "BoltzTraP2, band interpolation and Boltzmann transport, 3 runs (10 atoms, 5 bands): from 4 s (106 irreducible k-points) to 4 s (694 irreducible k-points) on 4 vCPUs (AMD EPYC), summing to 12 s.", "Together these used 46 vCPU-minutes."]}}